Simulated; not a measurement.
{"formula": "CrO3", "space_group": "Ama2", "property": "spontaneous polarisation and its reversal", "method": {"name": "r²SCAN+rVV10, with a search for a non-polar structure from which the Berry phase could be followed, at 0 K", "program": "The DFT code, with our own scripts for that search", "known_error": "In our tests on eight crystals a second program repeated the reference's energy within about 4 meV per atom, but those references all had sound paths to their crystals, and lay less than 200 meV per atom above them."}, "notes": ["The reference was relaxed with its symmetry held, and is given with its own axes, origin and order of sites.", "Of three far references that were found, DFT was given only the one that a learned potential, PET-OMat, chose after relaxing each itself. No value here is the potential's.", "The remaining notes are on the crystal's structure and ground state.", "The gap in r²SCAN+rVV10 is typically 20 to 30% too narrow, by our tests."], "caution": "Some of these results are doubtful; see the notes after them.", "structure": {"cell": {"a": 5.684, "b": 8.253, "c": 4.683}, "sites": [["Cr", "4b", 0.25, 0.1033, 0], ["O", "4a", 0, 0, 0.1158], ["O", "4b", 0.25, 0.1192, 0.6679], ["O", "4b", 0.25, 0.2778, 0.1313]], "relaxed_in": "r²SCAN+rVV10", "starting_structure": "a calculated one from the Materials Project"}, "values": {"spontaneous_polarisation_μC_per_cm2": null, "switching_barrier_upper_bound_meV_per_atom": null, "polar_well_depth_upper_bound_meV_per_atom": null, "ideal_switching_field_upper_bound_MV_per_cm": null, "reference_energy_above_the_crystal_meV_per_atom": 184, "reference_structure": {"space_group": "Cmcm", "cell": {"a": 3.473, "b": 9.606, "c": 6.723}, "sites": [["Cr", "4c", 0, 0.0564, 0.25], ["O", "4a", 0, 0, 0], ["O", "4c", 0, 0.2176, 0.25], ["O", "4c", 0, 0.5144, 0.25]]}}, "ground_state": {"method": "r²SCAN+rVV10", "program": "dft", "energy_above_hull_meV_per_atom": 43, "magnetic_order": "none"}, "notes_on_the_results": {"notes": ["No polarisation or barrier is given. The reference is a non-polar structure halfway to the reversed crystal, but it has no gap, or one under 0.15 eV, in r²SCAN+rVV10 (whose gaps are usually too narrow). Each atom is taken straight to a nearby place of its kind in the reversed copy, so routes on which a group turns far, and most on which layers slide, aren't tried.", "With no path to it, a reference this high says little of how firmly the crystal is polar, and no depth is given for the polar well.", "The search went on to far references, which take a large shear, or a shift of over 1.2 Å for some atom or 0.56 Å as a root mean square, but any that DFT was given couldn't be relaxed, or changed too far as it relaxed."]}, "run_times": {"this_property": ["r²SCAN+rVV10 relaxation, 2 runs (8 atoms, 90 k-points, 13 steps): 10 to 11 s each on 4 vCPUs.", "r²SCAN+rVV10 relaxation, 7 runs (8 atoms): from 6 s (105 k-points, 2 steps) to 16 s (80 k-points, 18 steps) on 16 vCPUs (AMD EPYC), summing to 72 s.", "The learned potential PET-OMat, screening of polarisation-switching paths (8 atoms, 3 paths): 15 s on 4 vCPUs (Intel Xeon).", "Together these used 22 vCPU-minutes."]}}